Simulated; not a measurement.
{"formula": "SmOCl", "space_group": "P4/nmm", "property": "effective masses", "method": {"name": "r²SCAN without spin–orbit coupling or phonons, as the bare bands' conductivity masses, averaged over each edge's carriers at 300 K", "program": "Our DFT code and BoltzTraP2 26.3.1", "known_error": "We have no test with 4f electrons in the core, and in our tests against HSE06 with spin–orbit coupling, r²SCAN's mean masses were 8% off for the electrons of 12 semiconductors and 13% off for the holes of nine, which were mostly too light."}, "notes": ["A carrier's mass is the harmonic mean over directions.", "The distance to the next band is the least at one k-point, among the states within 0.1 eV of the edge.", "Real 4f levels, which are left out, can lie within the gap, and then take the place of a band edge.", "The remaining notes are on the crystal's structure and ground state.", "Sm is calculated as trivalent, with its 4f electrons held in the core, so their moment and levels are left out. Its PAW file is pslibrary's, regenerated with an added f projector that was set by agreement with VASP.", "The gap in r²SCAN is usually too narrow, but the 4f levels that are left out, above all Pr's and Tb's, can really lie inside a wide gap, and make the real one narrower still."], "caution": "The crystal's structure or ground state is in some doubt; see the notes after the results.", "structure": {"origin_choice": 2, "cell": {"a": 3.985, "c": 6.743}, "sites": [["Sm", "2c", 0.25, 0.25, 0.1719], ["O", "2a", 0.75, 0.25, 0], ["Cl", "2c", 0.25, 0.25, 0.6285]], "relaxed_in": "r²SCAN", "starting_structure": "a measured one from the Crystallography Open Database"}, "values": {"electron_mass_mₑ": 0.52, "electron_masses_by_direction_mₑ": {"in the ab plane": 0.46, "along c": 0.7}, "electron_density_of_states_mass_mₑ": 0.52, "effective_density_of_conduction_states_at_300_K_per_cm3": 9.5e+18, "conduction_bottom_at": "Γ", "distance_to_the_next_conduction_band_eV": 0.36, "hole_mass_mₑ": 2.0, "hole_masses_by_direction_mₑ": {"in the ab plane": 1.5, "along c": 5.5}, "hole_density_of_states_mass_mₑ": 7.9, "effective_density_of_valence_states_at_300_K_per_cm3": 5.5e+20, "valence_top_at": "Γ", "distance_to_the_next_valence_band_eV": 0.0}, "ground_state": {"method": "r²SCAN", "program": "our DFT code", "energy_above_hull_meV_per_atom": 0, "magnetic_order_without_4f_moments": "none"}, "notes_on_the_results": {"notes": ["Two bands meet at the valence top.", "The remaining notes are on the crystal's structure and ground state.", "Only estimates put some other structures of this formula higher, so one may still be lower. They rest partly on a stored DFT result in VASP's r²SCAN, shifted by a fit to the scale of our DFT code's r²SCAN, and partly on a structure that a learned potential relaxed, and DFT didn't."]}, "run_times": {"this_property": ["Our DFT code, r²SCAN single point with band energies, 7 runs (6 atoms, 96 k-points): from 5 s (bands at 1 k-point) to 11 s (bands at 320 k-points) on 4 vCPUs (AMD EPYC), summing to 61 s.", "BoltzTraP2, band interpolation and Boltzmann transport (6 atoms, 5 bands, 662 irreducible k-points): 34 s on 4 vCPUs (AMD EPYC).", "Together these used 6.3 vCPU-minutes."]}}